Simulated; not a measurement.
{"formula": "Sr2RhSn8", "space_group": "P4/mmm", "property": "Mössbauer parameters", "of": {"nucleus": "119Sn"}, "method": {"name": "r²SCAN", "program": "dft", "known_error": "In our tests its isomer shifts missed 27 measured ones by 0.12 mm/s on average, and its splittings were typically a quarter off, and too large for tin(II)."}, "notes": ["The parameters are for atoms at rest. Velocities are for the γ ray of 23.87 keV. The splitting has the sign of eQVzz, for the excited level's tabulated quadrupole moment Q of −132 mb (Stone, IAEA, INDC(NDS)-0833, 2021). A site's number counts its element's sites in the structure's order.", "The isomer shift is against CaSnO₃ or SnO₂, from the density at the nucleus by a straight line that is fitted to the measured shifts of 27 sites. How well it ranks similar crystals hasn't been tested.", "Spin–orbit coupling is left out, which can move the gradients at and beside Sn. In our tests it moved some heavy elements' by next to nothing, and Bi's in Bi₂Se₃ by over half.", "The remaining notes are on the crystal's structure and ground state.", "r²SCAN puts grey tin, the reference for Sn, about 0.1 eV per atom too far below white tin, the metal (against the real difference in Mehl et al., arXiv:2010.07168). So a metal's formation energy can be about 0.1 eV too high for each Sn atom, as our fit to measured intermetallics also finds, with a wide scatter. That changes its energy above the hull only where elemental Sn is a competing phase."], "structure": {"cell": {"a": 4.77, "c": 12.705}, "sites": [["Sr", "2g", 0, 0, 0.3042], ["Rh", "1a", 0, 0, 0], ["Sn", "2e", 0, 0.5, 0.5], ["Sn", "2h", 0.5, 0.5, 0.3018], ["Sn", "4i", 0, 0.5, 0.1171]], "relaxed_in": "r²SCAN", "starting_structure": "a calculated one from the Alexandria database"}, "values": {"sites": {"Sn1": {"isomer_shift_mm_per_s": 2.57, "quadrupole_splitting_mm_per_s": -1.03, "Vzz_1e21_V_per_m2": 12.4, "asymmetry": 0.11, "Vzz_axis": "at right angles to c"}, "Sn2": {"isomer_shift_mm_per_s": 2.64, "quadrupole_splitting_mm_per_s": -1.2, "Vzz_1e21_V_per_m2": 14.5, "asymmetry": 0, "Vzz_axis": "along c"}, "Sn3": {"isomer_shift_mm_per_s": 2.33, "quadrupole_splitting_mm_per_s": -1.41, "Vzz_1e21_V_per_m2": 17.0, "asymmetry": 0.11, "Vzz_axis": "at right angles to c"}}, "mean_isomer_shift_mm_per_s": 2.47}, "ground_state": {"method": "r²SCAN", "program": "dft", "energy_above_hull_meV_per_atom": 81, "magnetic_order": "none"}, "notes_on_the_results": {"notes": ["By Löwdin's projections, Sn1's valence shell holds 1.51 s and 2.45 p electrons, of which the p orbital along the axis of Vzz holds 0.71 electrons, and the two across it 0.87 each on average; Sn2's valence shell holds 1.51 s and 2.45 p electrons, of which the p orbital along the axis of Vzz holds 0.71 electrons, and the two across it 0.87 each on average; Sn3's valence shell holds 1.46 s and 2.48 p electrons, of which the p orbital along the axis of Vzz holds 0.72 electrons, and the two across it 0.88 each on average. These counts move charge from anions to cations, so they compare only between sites with like neighbours, and to about 0.03 electron. In our tests an imbalance of under 0.2 electron followed the gradient poorly. In a few test crystals an s electron was worth about +3.6 mm/s of shift, and a p electron −0.4."]}, "run_times": {"this_property": ["r²SCAN single point with electric field gradients (11 atoms, 845 k-points): 17 s on 16 vCPUs (Intel Xeon).", "r²SCAN single point with electric field gradients (11 atoms, 324 k-points): 16 s on 4 vCPUs (AMD EPYC).", "r²SCAN single point (11 atoms, 324 k-points): 44 s on 4 vCPUs (Intel Xeon).", "Together these used 8.5 vCPU-minutes."]}}